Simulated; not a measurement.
{"formula": "C4H14N2O10Te2V2", "space_group": "P-1", "property": "spin–orbit splittings at the band edges", "method": {"name": "r²SCAN with spin–orbit coupling", "program": "dft", "known_error": "In our tests on 11 semiconductors with no atom heavier than tellurium, r²SCAN's split-off energies were typically 5% under the measured ones (in Carrier and Wei, arXiv:cond-mat/0403409), while its gaps are usually too narrow, and its spin splittings have had only one test against measurement (Sakano et al., arXiv:1205.3005)."}, "notes": ["The bands, and so the gap, were made self-consistent with spin–orbit coupling, with no atom moved.", "The crystal has an inversion, which with time reversal keeps every level twofold, so no band's spins are split.", "Coordinates of k are in the reciprocal axes of the conventional cell.", "The remaining notes are on the crystal's structure and ground state.", "In our tests on oxides, the gap in r²SCAN with a U missed measured ones by 0.5 eV on average, and was about as often too wide as too narrow."], "structure": {"cell": {"a": 5.602, "b": 6.364, "c": 9.428, "alpha": 84.09, "beta": 84.74, "gamma": 80.18}, "sites": [["N", "2i", 0.2008, 0.1706, 0.1644], ["H", "2i", 0.1192, 0.1401, 0.0764], ["H", "2i", 0.0819, 0.286, 0.2183], ["H", "2i", 0.2311, 0.0328, 0.2316], ["H", "2i", 0.2372, 0.4906, 0.9735], ["H", "2i", 0.3305, 0.5858, 0.1255], ["H", "2i", 0.4601, 0.7614, 0.7945], ["H", "2i", 0.4691, 0.8628, 0.9601], ["V", "2i", 0.1738, 0.2556, 0.7139], ["C", "2i", 0.3861, 0.4736, 0.0435], ["C", "2i", 0.4323, 0.2479, 0.114], ["O", "2i", 0.0319, 0.8283, 0.3905], ["O", "2i", 0.1218, 0.1526, 0.877], ["O", "2i", 0.1414, 0.5246, 0.7102], ["O", "2i", 0.3433, 0.4543, 0.4263], ["O", "2i", 0.4845, 0.1515, 0.6556], ["Te", "2i", 0.3226, 0.7194, 0.5063]], "relaxed_in": "r²SCAN+U+rVV10 (U = 1 eV on V)", "starting_structure": "a measured one from the Crystallography Open Database"}, "values": {"r²SCAN_gap_without_the_coupling_eV": 3.22, "r²SCAN_gap_with_the_coupling_eV": 3.21, "valence_top_at": "near k = (0.4, 0.04, 0.17)", "conduction_bottom_at": "near k = (0.4, 0.54, 0.08)", "valence_spin_splitting_meV": 0, "valence_spin_splitting_coefficient_α_eV_Å": 0, "conduction_spin_splitting_meV": 0, "conduction_spin_splitting_coefficient_α_eV_Å": 0}, "ground_state": {"method": "r²SCAN+U+rVV10", "program": "dft", "energy_above_hull_meV_per_atom": 170, "magnetic_order": "none"}, "notes_on_the_results": {"notes": ["Without the coupling, neither edge is a threefold level that lies clear of the other bands, so no split-off energy is given."]}, "run_times": {"this_property": ["r²SCAN single point, 2 runs (34 atoms): 10 s (32 k-points) and 14 s (120 k-points) on 16 vCPUs (AMD EPYC).", "r²SCAN single point with band energies, 3 runs (34 atoms, 32 k-points): from 9 s (bands at 45 k-points) to 19 s (bands at 141 k-points) on 16 vCPUs (AMD EPYC), summing to 37 s.", "r²SCAN+SOC single point with band energies (34 atoms, 32 k-points, with a search for the band edges over many further k-points): 22 s on 16 vCPUs (AMD EPYC).", "Together these used 22 vCPU-minutes."]}}